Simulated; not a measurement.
{"material": "Ir(001) on Ni₂B(101) (CuAl₂ structure)", "family": "metal films on borides", "design": {"metal": "Ir(001)", "substrate": "Ni2B(101)"}, "interface": "Ir(001) on Ni₂B(101) (CuAl₂ structure)", "metal_structure": "fcc", "model": "A clean film on a clean face, at 0 K. It is strained to a common cell with at least six of its atoms to a layer, and never to a smaller one or a multiple of that, even where the two lattices match, so it usually meets the face at many different sites. The work of adhesion is the work to part them, or twice the metal's surface energy if that is less. The contact angle follows from it by the Young–Dupré equation.", "method": "r²SCAN+rVV10 with PAW at 450 eV, in the DFT code. The learned potential PET-MAD searched for the face's reconstruction and the film's placing, and DFT relaxed the lowest that it found, with the ceramic's lower half held and the film's outer layers rigid. There is no dipole correction. Each material's crystal and surface energy, and an insulator's band edges, were calculated once beforehand, and aren't among this design's timed runs.", "check_against_measurements": {"summary": "The work of adhesion was compared with published wetting, mostly read at second hand (Samsonov 1973, Passerone 2006 and 2007, and others). Nearly all is of liquid drops, whose works were divided by 0.78, the median ratio of the liquids' measured tensions to the calculated surface energies. On 18 pairs, changes were 1.21 J/m² off, against 1.36 for predicting none. All 18 were calculated to wet fully, though 13 were measured at over 90°, perhaps on oxidised faces. Each value is then twice the metal's surface energy, whatever the substrate. With one disputed pair, Cu on TiB₂, the method is no better than predicting no change. The height is unchecked. Those pairs are all on TiB₂, ZrB₂ and HfB₂, so the other borides are unchecked, as are films of Sb, Bi and compounds.", "properties": {"work of adhesion": {"bar": "missed, with an error in a change of 1.21 J/m² where at most 0.45 was allowed, and 55% of signs right where 80% were needed", "least_change_taken_as_resolved": "1.3 J/m²"}}}, "work_of_adhesion_J_per_m2": 4.99, "work_to_part_J_per_m2": 4.99, "work_to_part_before_sides_relax_J_per_m2": 5.77, "work_to_part_by_PET_MAD_J_per_m2": 4.03, "given_back_as_sides_relax_J_per_m2": {"film": 0.34, "ceramic": 0.43}, "contact_angle_degrees": 66, "metal_surface_energy_J_per_m2": 3.55, "ceramic_surface_energy_mean_of_both_faces_J_per_m2": 2.85, "first_layer_above_highest_ceramic_atom_angstrom": 1.59, "first_layer_to_nearest_ceramic_atom": {"Ir–Ni": {"least_angstrom": 2.32, "mean_angstrom": 2.45, "film_atoms": 9, "film_atoms_near_the_least": 9, "near_means_within_angstrom": 0.35}, "Ir–B": {"least_angstrom": 2.09, "mean_angstrom": 2.45, "film_atoms": 9, "film_atoms_near_the_least": 6, "near_means_within_angstrom": 0.35}}, "in_the_top_angstrom_of_a_cell_of_the_bare_face": "2 Ni and 1 B", "area_angstrom2": 63.6, "film_principal_strains": [0.0192, -0.0563], "angle_as_laid_between_film_shortest_in_plane_bond_and_face_shortest_repeat_degrees": 0.0, "k_mesh": [3, 3, 1], "crystals": ["Ni₂B is indexed in I4/mcm, with a = 4.919 Å, c = 4.199 Å, as DFT relaxed it. It started from the Crystallography Open Database's entry 1511265, which PET-MAD relaxed first."], "structure_relaxed_by_PET_MAD": {"cell_angstrom": [[8.126, 0.0, 0.0], [-2.17, 7.831, 0.0], [0.0, 0.0, 27.119]], "elements": ["Ni", "Ni", "Ni", "Ni", "B", "B", "B", "B", "Ni", "Ni", "Ni", "Ni", "Ni", "Ni", "Ni", "Ni", "B", "B", "B", "B", "Ni", "Ni", "Ni", "Ni", "Ni", "Ni", "Ni", "Ni", "B", "B", "B", "B", "Ni", "Ni", "Ni", "Ni", "Ni", "Ni", "Ni", "Ni", "B", "B", "B", "B", "Ni", "Ni", "Ni", "Ni", "Ni", "Ni", "Ni", "Ni", "B", "B", "B", "B", "Ni", "Ni", "Ni", "Ni", "Ni", "Ni", "Ni", "Ni", "B", "B", "B", "B", "Ni", "Ni", "Ni", "Ni", "Ir", "Ir", "Ir", "Ir", "Ir", "Ir", "Ir", "Ir", "Ir", "Ir", "Ir", "Ir", "Ir", "Ir", "Ir", "Ir", "Ir", "Ir", "Ir", "Ir", "Ir", "Ir", "Ir", "Ir", "Ir", "Ir", "Ir", "Ir", "Ir", "Ir", "Ir", "Ir", "Ir", "Ir", "Ir", "Ir"], "positions_angstrom": [[2.299, 3.397, 5.5], [1.214, 7.312, 5.5], [6.362, 3.397, 5.5], [5.277, 7.312, 5.5], [0.259, 2.906, 5.764], [-0.826, 6.822, 5.764], [4.322, 2.906, 5.764], [3.236, 6.822, 5.764], [1.258, 1.032, 5.913], [0.173, 4.948, 5.913], [5.321, 1.032, 5.913], [4.236, 4.948, 5.913], [3.277, 1.622, 6.981], [2.192, 5.538, 6.981], [7.34, 1.622, 6.981], [6.255, 5.538, 6.981], [-0.819, 3.727, 7.244], [-1.904, 7.643, 7.244], [3.244, 3.727, 7.244], [2.159, 7.643, 7.244], [1.209, 3.201, 7.56], [0.124, 7.116, 7.56], [5.272, 3.201, 7.56], [4.186, 7.116, 7.56], [1.206, 1.124, 8.609], [0.121, 5.039, 8.609], [5.269, 1.124, 8.609], [4.184, 5.039, 8.609], [3.243, 0.624, 8.866], [2.158, 4.539, 8.866], [7.306, 0.624, 8.866], [6.221, 4.539, 8.866], [3.185, 2.716, 9.126], [2.1, 6.631, 9.126], [7.248, 2.716, 9.126], [6.163, 6.631, 9.126], [1.138, 3.3, 10.218], [0.058, 7.183, 10.209], [5.186, 3.287, 10.235], [4.093, 7.2, 10.202], [2.169, 1.481, 10.464], [1.074, 5.417, 10.534], [6.208, 1.446, 10.503], [5.106, 5.353, 10.491], [0.124, 0.968, 10.714], [-0.947, 4.871, 10.733], [4.185, 0.923, 10.753], [3.064, 4.885, 10.752], [3.131, 2.783, 11.867], [2.039, 6.692, 12.016], [7.192, 2.802, 11.76], [6.067, 6.714, 11.712], [1.047, 2.301, 12.083], [-0.027, 6.198, 12.093], [5.162, 2.247, 12.06], [4.039, 6.165, 12.051], [2.081, 0.503, 12.28], [1.079, 4.386, 12.39], [6.127, 0.422, 12.362], [4.975, 4.366, 12.387], [-0.04, 1.08, 13.463], [-1.045, 4.965, 13.382], [4.162, 1.102, 13.531], [2.967, 5.039, 13.733], [0.01, 3.175, 13.63], [-1.247, 7.114, 13.544], [3.923, 3.16, 13.98], [2.83, 7.156, 14.158], [1.979, 2.364, 13.903], [0.627, 6.762, 13.974], [6.109, 2.688, 13.814], [5.028, 6.453, 13.78], [4.195, 6.973, 15.912], [6.721, 7.692, 15.581], [9.141, 8.68, 15.838], [4.967, 4.369, 15.367], [7.456, 5.168, 15.833], [9.956, 6.028, 15.889], [3.47, 9.484, 15.876], [8.167, 2.586, 15.643], [10.684, 3.486, 15.919], [2.621, 7.786, 17.806], [5.121, 8.644, 17.714], [7.553, 9.546, 17.729], [3.416, 5.169, 17.775], [5.862, 6.043, 17.752], [8.284, 6.938, 17.712], [4.095, 2.555, 17.787], [6.544, 3.443, 17.641], [9.013, 4.297, 17.756], [4.24, 6.916, 19.702], [6.708, 7.786, 19.702], [9.175, 8.656, 19.702], [4.964, 4.306, 19.702], [7.431, 5.176, 19.702], [9.899, 6.046, 19.702], [3.517, 9.527, 19.702], [8.155, 2.566, 19.702], [10.622, 3.436, 19.702], [2.645, 7.786, 21.619], [5.113, 8.656, 21.619], [7.58, 9.527, 21.619], [3.368, 5.176, 21.619], [5.836, 6.046, 21.619], [8.303, 6.916, 21.619], [4.092, 2.566, 21.619], [6.559, 3.436, 21.619], [9.027, 4.306, 21.619]]}, "structure_relaxed_by_DFT": {"cell_angstrom": [[8.126, 0.0, 0.0], [-2.17, 7.831, 0.0], [0.0, 0.0, 27.119]], "elements": ["Ni", "Ni", "Ni", "Ni", "B", "B", "B", "B", "Ni", "Ni", "Ni", "Ni", "Ni", "Ni", "Ni", "Ni", "B", "B", "B", "B", "Ni", "Ni", "Ni", "Ni", "Ni", "Ni", "Ni", "Ni", "B", "B", "B", "B", "Ni", "Ni", "Ni", "Ni", "Ni", "Ni", "Ni", "Ni", "B", "B", "B", "B", "Ni", "Ni", "Ni", "Ni", "Ni", "Ni", "Ni", "Ni", "B", "B", "B", "B", "Ni", "Ni", "Ni", "Ni", "Ni", "Ni", "Ni", "Ni", "B", "B", "B", "B", "Ni", "Ni", "Ni", "Ni", "Ir", "Ir", "Ir", "Ir", "Ir", "Ir", "Ir", "Ir", "Ir", "Ir", "Ir", "Ir", "Ir", "Ir", "Ir", "Ir", "Ir", "Ir", "Ir", "Ir", "Ir", "Ir", "Ir", "Ir", "Ir", "Ir", "Ir", "Ir", "Ir", "Ir", "Ir", "Ir", "Ir", "Ir", "Ir", "Ir"], "positions_angstrom": [[2.299, 3.397, 5.5], [1.214, 7.312, 5.5], [6.362, 3.397, 5.5], [5.277, 7.312, 5.5], [0.259, 2.906, 5.764], [-0.826, 6.822, 5.764], [4.322, 2.906, 5.764], [3.236, 6.822, 5.764], [1.258, 1.032, 5.913], [0.173, 4.948, 5.913], [5.321, 1.032, 5.913], [4.236, 4.948, 5.913], [3.277, 1.622, 6.981], [2.192, 5.538, 6.981], [7.34, 1.622, 6.981], [6.255, 5.538, 6.981], [-0.819, 3.727, 7.244], [-1.904, 7.643, 7.244], [3.244, 3.727, 7.244], [2.159, 7.643, 7.244], [1.209, 3.201, 7.56], [0.124, 7.116, 7.56], [5.272, 3.201, 7.56], [4.186, 7.116, 7.56], [1.206, 1.124, 8.609], [0.121, 5.039, 8.609], [5.269, 1.124, 8.609], [4.184, 5.039, 8.609], [3.243, 0.624, 8.866], [2.158, 4.539, 8.866], [7.306, 0.624, 8.866], [6.221, 4.539, 8.866], [3.185, 2.716, 9.126], [2.1, 6.631, 9.126], [7.248, 2.716, 9.126], [6.163, 6.631, 9.126], [1.128, 3.298, 10.204], [0.059, 7.175, 10.194], [5.186, 3.285, 10.217], [4.087, 7.193, 10.187], [2.162, 1.481, 10.457], [1.082, 5.399, 10.497], [6.213, 1.44, 10.47], [5.112, 5.352, 10.469], [0.124, 0.963, 10.704], [-0.943, 4.863, 10.727], [4.185, 0.927, 10.749], [3.07, 4.874, 10.74], [3.135, 2.796, 11.849], [2.054, 6.694, 11.981], [7.197, 2.791, 11.736], [6.076, 6.716, 11.679], [1.068, 2.298, 12.039], [-0.02, 6.207, 12.058], [5.167, 2.26, 12.027], [4.056, 6.162, 12.01], [2.096, 0.5, 12.254], [1.096, 4.387, 12.362], [6.15, 0.421, 12.33], [4.991, 4.368, 12.361], [-0.021, 1.066, 13.421], [-1.029, 4.96, 13.337], [4.182, 1.11, 13.472], [2.995, 5.046, 13.694], [0.038, 3.172, 13.586], [-1.224, 7.097, 13.503], [3.936, 3.168, 13.907], [2.792, 7.165, 14.119], [1.992, 2.317, 13.872], [0.643, 6.745, 13.934], [6.133, 2.699, 13.783], [5.054, 6.436, 13.746], [4.184, 6.932, 15.838], [6.713, 7.7, 15.553], [9.151, 8.647, 15.758], [4.977, 4.329, 15.361], [7.467, 5.162, 15.766], [9.954, 5.995, 15.836], [3.465, 9.462, 15.808], [8.152, 2.572, 15.588], [10.671, 3.482, 15.838], [2.625, 7.771, 17.713], [5.115, 8.615, 17.626], [7.551, 9.527, 17.628], [3.42, 5.15, 17.688], [5.866, 6.019, 17.662], [8.28, 6.924, 17.624], [4.086, 2.521, 17.693], [6.541, 3.426, 17.58], [9.011, 4.28, 17.667], [4.242, 6.9, 19.619], [6.709, 7.77, 19.619], [9.177, 8.64, 19.619], [4.965, 4.289, 19.619], [7.433, 5.159, 19.619], [9.9, 6.029, 19.619], [3.518, 9.51, 19.619], [8.156, 2.549, 19.619], [10.624, 3.419, 19.619], [2.646, 7.77, 21.536], [5.114, 8.64, 21.536], [7.581, 9.51, 21.536], [3.37, 5.159, 21.536], [5.837, 6.029, 21.536], [8.305, 6.9, 21.536], [4.093, 2.549, 21.536], [6.561, 3.419, 21.536], [9.028, 4.289, 21.536]]}, "notes_on_the_results": {"warnings": ["The ceramic's top, from which the height is taken, is at its highest B, and 0.28 Å above the bare face's. Of the atoms in its outer 1 Å, 2 of 4 B have risen by 0.33 to 0.55 Å and 1 of 8 Ni has risen by 0.27 Å. The rest have kept their heights within 0.1 Å."]}, "run_times": ["search of a film's placings with PET-MAD (108 atoms): 78 s on 16 vCPUs (Intel Xeon).", "r²SCAN+rVV10 relaxation of a slab, 5 runs (36 to 108 atoms): 32 to 484 s each on 16 vCPUs (AMD EPYC, Intel Xeon)."]}